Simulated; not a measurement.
{"material": "Fm-3m CoSi₂(111) on P6₃/mmc Hf(0001)", "family": "joints between two conductors", "design": {"substrate": "Hf", "film": "CoSi2", "fit": 1}, "method": "One abrupt interface between two stoichiometric slabs in vacuum, at 0 K, with the film strained to the substrate. Indices are on the axes of each space group's standard setting. Each crystal was relaxed beforehand in r²SCAN+rVV10 in VASP. The learned potential PET-MAD ranked its faces and endings, and with D3 chose the arrangement, and but for magnetic metals and some other magnets set the film's thinning and inner displacements and each slab's far face, which DFT holds as they are. r²SCAN+rVV10 in our DFT code (PAW, 480 eV, dipole correction) relaxed up to 6 Å on each side of the interface, and the same atoms of each slab alone, for up to three pairs of endings. The values are those of the pair with the highest work of separation less the cost of its two cuts, which is the potential's less what the bare slabs gain in DFT.", "check_against_measurements": {"summary": "The works were compared with published values for 30 pairs. The 6 pairs of solid elements, whose values rest on estimated surface energies, were 0.27 J/m² off (root mean square), but the 24 of a metal on a carbide, nitride or boride, mostly measured as liquid drops and then raised by 28% (the median by which the solid metals' calculated surface energies exceed their liquids' measured surface tensions), were 1.3 J/m² too high on average, and their differences hardly beat predicting none (1.15 against 1.26 J/m²). The work functions of 41 faces, nearly all of elements, were 0.31 eV off, and 0.11 eV too low on average. Works between other compounds, and the distance, are unchecked. About a fifth of the library was added after this comparison: most of its magnets, ordered alloys and semimetals, every crystal of over 24 atoms, and those with Pr, Nd or a noble gas.", "properties": {"work of separation": {"bar": "missed, with an error in a change of 1.18 J/m², against a bar of 0.45 and 1.44 for predicting no change", "least_change_taken_as_resolved": "1.45 J/m²"}, "contact potential": {"bar": "missed, with an error in a change of 0.41 eV, against a bar of 0.30 and 0.82 for predicting no change", "least_change_taken_as_resolved": "0.45 eV"}}}, "warnings": ["Nothing tests whether the two crystals would react, or whether this interface could be grown. Other faces, endings or oxygen contents can give very different values."], "substrate": {"formula": "Hf", "space_group": "P6_3/mmc", "lattice_lengths_A": [3.183, 3.183, 5.022], "face": "(0001)", "cells_in_the_ending": 1, "outer_planes_before_relaxing": "Hf, Hf at 2.5 Å", "bare_work_function_eV": 4.62}, "film": {"formula": "CoSi2", "space_group": "Fm-3m", "lattice_lengths_A": [5.308, 5.308, 5.308], "face": "(111)", "cells_in_the_ending": 1, "outer_planes_before_relaxing": "Si, Co at 0.8 Å, Si at 1.5 Å", "note": "The lattice lengths are the unstrained crystal's, and the bare levels the strained film's.", "bare_work_function_eV": 5.19}, "fit": "3 cells of CoSi₂(111) on 4 of Hf(0001), with [11-2] along [11-20], in 35.1 Å² and 56 atoms; the film is strained by −2.1% and −2.1% in the plane and +1.8% along its normal", "values": {"work_of_separation_J_per_m2": 4.1, "shortest_distance_across_A": 2.54, "contact_potential_eV": 0.58}, "standard_errors": {}, "definitions": {"work_of_separation_J_per_m2": "The energy to part the interface into two relaxed slabs, with the film still strained.", "shortest_distance_across_A": "The shortest distance between an atom of the substrate and one of the film.", "contact_potential_eV": "The film's work function less the substrate's, on the bare faces that join."}, "search": ["the learned potential PET-MAD, with D3's dispersion, relaxed 32 placings, and has a work of separation of 4.21 J/m² for this one", "Hf ends, before relaxing and in one cell of its face, in Hf, Hf at 2.5 Å", "CoSi₂ ends, before relaxing and in one cell of its face, in Si, Co at 0.8 Å, Si at 1.5 Å"], "other_endings": [], "bonding": "shortest distance across 2.54 Å (Si–Hf, the film's atom first); contacts within 1.17 times their covalent radii and 0.7 Å of both atoms' shortest: Si–Hf 17.1 per nm² at 2.54–2.87 Å, Co–Hf 19.9 per nm² at 3.13–3.18 Å", "structure": {"cell_A": [[6.365, 0.0, 0.0], [-3.183, 5.513, 0.0], [0.0, 0.0, 35.84]], "symbols": "Hf Hf Hf Hf Hf Hf Hf Hf Hf Hf Hf Hf Hf Hf Hf Hf Hf Hf Hf Hf Si Co Si Si Co Si Si Co Si Si Co Si Si Co Si Si Co Si Si Co Si Si Co Si Si Co Si Si Co Si Si Co Si Si Co Si", "substrate_atoms": 20, "positions_from_the_learned_potential_A": [[1.59, 0.92, 6.55], [-0.0, 1.84, 8.97], [1.59, 0.92, 11.53], [-0.0, 1.83, 14.11], [1.7, 1.13, 16.59], [-0.0, 3.67, 6.55], [-1.59, 4.59, 8.97], [-0.0, 3.68, 11.53], [-1.62, 4.66, 14.05], [-0.23, 3.67, 16.59], [4.77, 0.92, 6.55], [3.18, 1.84, 8.97], [4.77, 0.92, 11.53], [3.26, 1.82, 14.05], [4.9, 0.71, 16.59], [3.18, 3.67, 6.55], [1.59, 4.59, 8.97], [3.18, 3.68, 11.53], [1.54, 4.53, 14.05], [3.19, 3.67, 16.47], [5.32, 0.0, 29.29], [0.01, 1.84, 28.64], [4.26, 1.84, 27.81], [0.01, 1.84, 26.32], [4.25, 1.84, 25.51], [5.32, 0.0, 24.69], [4.25, 1.85, 23.22], [5.28, 0.05, 22.39], [0.01, 1.84, 21.53], [5.26, 0.08, 20.1], [0.01, 1.83, 19.12], [4.14, 2.05, 18.62], [2.13, 1.84, 29.29], [3.19, 3.68, 28.64], [1.07, 3.68, 27.81], [3.19, 3.68, 26.32], [1.07, 3.68, 25.51], [2.13, 1.84, 24.69], [1.09, 3.67, 23.22], [2.11, 1.79, 22.38], [3.19, 3.68, 21.82], [2.09, 1.75, 20.1], [3.19, 3.67, 19.66], [1.3, 3.67, 18.62], [-1.05, 3.68, 29.29], [3.19, 0.0, 28.64], [1.07, 0.0, 27.81], [3.19, 0.0, 26.32], [1.07, 0.0, 25.51], [-1.05, 3.68, 24.69], [-2.12, 5.5, 23.22], [-0.99, 3.68, 22.39], [0.01, 5.51, 21.53], [-0.96, 3.68, 20.11], [0.01, 5.51, 19.08], [-2.24, 5.31, 18.61]], "relaxed_positions_A": [[1.59, 0.92, 6.55], [-0.0, 1.84, 8.97], [1.59, 0.92, 11.53], [-0.0, 1.84, 14.09], [1.67, 1.07, 16.55], [-0.0, 3.67, 6.55], [-1.59, 4.59, 8.97], [0.0, 3.68, 11.53], [-1.61, 4.64, 14.04], [-0.17, 3.67, 16.55], [4.77, 0.92, 6.55], [3.18, 1.84, 8.97], [4.77, 0.92, 11.53], [3.23, 1.83, 14.05], [4.87, 0.78, 16.55], [3.18, 3.67, 6.55], [1.59, 4.59, 8.97], [3.18, 3.68, 11.53], [1.56, 4.56, 14.04], [3.19, 3.67, 16.49], [5.31, -0.01, 29.34], [0.0, 1.83, 28.69], [4.25, 1.83, 27.86], [0.0, 1.83, 26.38], [4.24, 1.83, 25.56], [5.31, -0.01, 24.75], [4.25, 1.84, 23.28], [5.29, 0.03, 22.42], [0.01, 1.83, 21.57], [5.26, 0.07, 20.12], [0.0, 1.84, 19.1], [4.13, 2.04, 18.63], [2.12, 1.83, 29.34], [3.19, 3.66, 28.69], [1.06, 3.66, 27.86], [3.19, 3.66, 26.38], [1.06, 3.66, 25.56], [2.13, 1.83, 24.75], [1.07, 3.66, 23.28], [2.11, 1.79, 22.42], [3.19, 3.66, 21.84], [2.09, 1.77, 20.13], [3.19, 3.68, 19.66], [1.3, 3.68, 18.63], [-1.06, 3.67, 29.34], [3.19, -0.01, 28.69], [1.06, -0.01, 27.86], [3.19, -0.01, 26.38], [1.06, -0.01, 25.56], [-1.06, 3.66, 24.75], [-2.12, 5.5, 23.28], [-1.01, 3.67, 22.42], [0.01, 5.51, 21.56], [-0.97, 3.67, 20.13], [0.01, 5.51, 19.07], [-2.23, 5.32, 18.63]], "largest_force_eV_per_A": 0.016}, "run_times": ["structure search with the learned potential PET-MAD and D3 (56 atoms): 71 s on 16 vCPUs (Intel Xeon).", "r²SCAN+rVV10 relaxation of a slab in our DFT code, 3 runs (20 to 56 atoms): 51 to 170 s each on 16 vCPUs (AMD EPYC, Intel Xeon).", "r²SCAN+rVV10 single point of a slab in our DFT code, 3 runs (20 to 56 atoms): 29 to 155 s each on 16 vCPUs (AMD EPYC, Intel Xeon)."]}